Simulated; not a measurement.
{"formula": "Bi2FeGaO6", "space_group": "Cm", "property": "altermagnetism and spin splitting", "method": {"name": "r²SCAN+U (U = 2.5 eV on Fe)", "program": "dft", "known_error": "Its classing of a given order agreed with a second analysis for all 137 antiferromagnets in our tests, so it is as sure as the calculated order and structure."}, "notes": ["The values leave out spin–orbit coupling.", "The remaining notes are on the crystal's structure and ground state.", "In our tests on oxides, the gap in r²SCAN with a U missed measured ones by 0.5 eV on average, and was about as often too wide as too narrow.", "With spin–orbit coupling a gap in r²SCAN+U is usually too narrow, so it needn't be nearer the real one than the gap without.", "r²SCAN+U can choose the wrong magnetic order, or give one to a crystal that really has none."], "structure": {"cell": {"a": 9.554, "b": 7.333, "c": 3.809, "beta": 93.58}, "sites": [["Bi", "4b", 0, 0.2497, 0], ["Fe", "2a", 0.285, 0, 0.4309], ["Ga", "2a", 0.7839, 0, 0.4304], ["O", "2a", 0.092, 0, 0.3791], ["O", "2a", 0.3503, 0, 0.9337], ["O", "2a", 0.5923, 0, 0.3797], ["O", "2a", 0.8481, 0, 0.93], ["O", "4b", 0.3571, 0.2542, 0.4254]], "relaxed_in": "r²SCAN+U (U = 2.5 eV on Fe)", "starting_structure": "a calculated one from the Alexandria database"}, "values": {"is_altermagnet": false, "largest_spin_moment_within_a_sphere_μB": 3.76}, "ground_state": {"method": "r²SCAN+U", "program": "dft", "energy_above_hull_meV_per_atom": 21, "magnetic_order": "antiferromagnetic"}, "notes_on_the_results": {"notes": ["In the calculated order, spins are opposed in all of the Fe–Fe pairs at 3.81 Å. The real crystal's pattern can be another.", "It isn't an altermagnet, since a translation takes one spin's atoms to the other's, which makes the two spins' bands the same at every k-point. None of the orders that were searched is one."]}}